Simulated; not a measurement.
{"formula": "Hf3Mn2In", "space_group": "P4/mmm", "property": "optical response and colour of a metal", "method": {"name": "r²SCAN", "program": "dft", "known_error": "In our tests on 21 metals, its reflectance near 633 nm missed the measured one by 4 percentage points in the median, but by 19 to 28 in copper, TiN and AuAl₂, and in an earlier test by 38 in VN."}, "notes": ["The spectrum is that of independent particles, without local fields or spin–orbit coupling. The free electrons' damping isn't calculated, but taken as 0.1 eV. The transitions between bands are smeared by 0.1 eV, and their lifetimes, which would smooth peaks and dips, are left out.", "A reflectance is a flat surface's at normal incidence, and the colour is that of its mirror reflection in daylight. They and ε are means over polarisations. The film is free-standing and has that mean ε, and the sunlight is AM1.5G. The sphere is far smaller than the wavelength, and a value for a range is a mean over photon energy.", "The lowest plasmon is taken as the first energy at which ε₁ rises through zero with an ε₂ under 2, or under 5 if that zero is sharp. The strongest peak of energy loss can lie far higher. Over 8 eV ε₁ often grazes zero, so the plasmon can be many eV wide, and another zero could have counted. Its energy hasn't been tested against measurement."], "values": {"unscreened_plasma_energy_of_free_electrons_eV": 2.85, "least_unscreened_plasma_energy_over_polarisations_eV": 1.68, "polarisation_of_plasmon_and_onset": "across c", "lowest_plasmon_eV": 15.32, "interband_onset_eV": null, "reflectance_percent": {"450 nm": 54, "550 nm": 54, "633 nm": 52, "650 nm": 52}, "permittivity_at_633_nm": {"ε1": 15, "ε2": 24}, "interband_ε2": {"0.5 eV": 16, "0.75 eV": 30, "1 eV": 21, "1.25 eV": 22, "1.5 eV": 20, "2 eV": 23, "3 eV": 27, "5 eV": 11}, "colour_CIELAB": {"L*": 78, "a*": -2, "b*": -1, "C*": 2}, "sunlight_absorbed_by_an_opaque_piece_percent": 47, "daylight_through_a_10_nm_film_percent": 16, "width_of_hyperbolic_range_eV": 0.06, "absorption_of_a_small_sphere_in_water_um2_per_um3": {"400 to 700 nm": 7.9, "700 to 1350 nm": 3.2}, "mean_interband_ε2_from_800_to_2500_nm": 23}, "structure": {"cell": {"a": 3.226, "c": 10.176}, "sites": [["Hf", "1a", 0, 0, 0], ["Hf", "2g", 0, 0, 0.2971], ["Mn", "2h", 0.5, 0.5, 0.1616], ["In", "1d", 0.5, 0.5, 0.5]], "relaxed_in": "r²SCAN", "starting_structure": "a calculated one from the Alexandria database"}, "ground_state": {"method": "r²SCAN", "program": "dft", "energy_above_hull_meV_per_atom": 107, "magnetic_order": "none"}, "notes_on_the_results": {"notes": ["The free electrons' plasma energy is 2.85 eV (3.3 across c and 1.7 along c). The plasmon is given for light polarised across c, where the crystal conducts best. That polarisation's ε₁ first rises through zero at 0.45 eV, but with an ε₂ of 24 that is too damped to count as a plasmon. The lowest zero that is sharp, or has little loss, is the plasmon at 15.32 eV.", "Up to 8 eV, the mean ε₂ of the transitions between bands has local peaks of 30 at 0.7 eV and 28 at 2.5 eV. For light polarised across c, the ε₂ of the transitions between bands is already over 1 at 0.3 eV, the lowest energy that is looked at, so no onset is given. A clear window, in which it stays under 1 just above the plasmon, is looked for only where the plasmon lies under 5 eV.", "At 633 nm, depending on the polarisation, it reflects 53% across c and 49% along c, a contrast of 5 points by the unrounded values.", "The absorption of a small sphere of it in water has no strong, clear peak between 0.5 and 5 eV, but rises to 50 μm² per μm³ by 5 eV. The sphere's plasmon needs ε₁ near −3.5 and a small ε₂.", "From 0.3 eV, the lowest energy that is looked at, to 0.36 eV the crystal is hyperbolic: ε₁ is negative for one polarisation and positive for another, and in both larger in size than ε₂. The loss matters least at 0.30 eV, where ε is −62 + 39i across c and 17 + 10i along c. Its upper end is set by the negative ε₁, and just beyond it ε is −25 + 26i across c."]}, "run_times": {"this_property": ["r²SCAN single point with independent-particle optics (6 atoms, 588 k-points, 147-point k-mesh for the optics, 118 bands, k·p interpolation between the k-points): 46 s on 4 vCPUs (AMD EPYC)."]}}